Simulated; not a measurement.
{"formula": "Rb3KTl4Cl8", "space_group": "R-3m", "property": "lattice thermal conductivity", "of": {"temperature_K": 300}, "method": {"name": "the phonons' Boltzmann equation with three-phonon, four-phonon and isotope scattering, and wave-like tunnelling between branches, on forces from r²SCAN+rVV10", "program": "The DFT code, phono3py 4.13 and FourPhonon 1.3, with our own scripts for the force constants", "known_error": "In our tests near 300 K, some in PBEsol, crystals that were too anharmonic for this method or had imaginary modes came out at 0.3 to 4 times the measured value."}, "notes": ["Rb and K are ordered here on sites with like surroundings, over which a real sample may mix them at random. The conductivity is the ordered model's. Scattering by disorder is left out, so the disordered alloy's may be several times lower, above all where it mixes unlike masses.", "An element's sites are numbered in the order in which the structure lists them.", "Wavevectors q are in the reciprocal axes of the conventional cell.", "The vibrations are calculated without spin–orbit coupling, which can shift them with such heavy atoms.", "The remaining notes are on the crystal's structure and ground state.", "Without spin–orbit coupling, the gap in r²SCAN+rVV10 of a halide of Tl or Pb is typically about 10% too narrow.", "With spin–orbit coupling a gap in r²SCAN+rVV10 is usually too narrow, so it needn't be nearer the real one than the gap without."], "caution": "Some of these results are doubtful; see the notes after them.", "structure": {"cell": {"a": 9.075, "c": 22.265}, "sites": [["Rb", "9d", 0.5, 0, 0.5], ["K", "3b", 0, 0, 0.5], ["Tl", "3a", 0, 0, 0], ["Tl", "9e", 0.5, 0, 0], ["Cl", "6c", 0, 0, 0.2513], ["Cl", "18h", 0.1637, 0.8363, 0.5831]], "relaxed_in": "r²SCAN+rVV10", "starting_structure": "a calculated one from the Alexandria database"}, "values": {"conductivity_W_per_m_K": null}, "ground_state": {"method": "r²SCAN+rVV10", "program": "dft", "energy_above_hull_meV_per_atom": 26, "magnetic_order": "none"}, "notes_on_the_results": {"notes": ["The conductivity isn't settled, since in displacements as large as thermal motion's at 300 K the cubic forces are 36.5% of the harmonic ones, and we trust force constants of the lattice at rest only up to 30%. The fitted force constants give no imaginary phonon.", "Its phonons' widths are on average 12.4% of their frequencies, where we trust this perturbation theory only up to 8%. The solution itself came to 0.81 W/(m K), as a mean over directions. That and the figures below may be far off, and count as no values. In our tests, crystals that were too anharmonic mostly came out at 0.4 to 0.9 times their measured conductivities, but CuI at 4 times. The force constants were fitted to the forces in 84 randomly displaced supercells, with Born charges found by perturbation theory with r²SCAN.", "By direction, the solution came to 0.77 W/(m K) in the plane of a and b, and 0.88 along c.", "The heat capacity is 1.23 MJ/(m³ K). In displacements as large as classical thermal motion's, the cubic forces are 37% of the harmonic ones. The strongest bonds set that figure, which says little of a loosely held atom. Over all the modes, most of which carry little heat, the phonons' widths are on average 12.4% of their frequencies. Four-phonon collisions make 17% of the scattering of those that carry the heat.", "Half of the heat is carried by phonons below 22 cm⁻¹, and nine tenths below 62, in a spectrum that reaches 182. Half is carried by free paths of over 8.7 nm, in modes that hold 2.0% of the heat capacity. Half is carried by phonons that are faster than 1.4 km/s, and half by those that live longer than 5.8 ps. These medians follow whichever modes still carry the heat, so more scattering can raise them.", "By frequency, in steps of 20 cm⁻¹ from zero, the shares of the heat are 42, 41, 6, 3, 1 and 3%, with 2% above 120. By branch, counted from the lowest at each wavevector, the first 6 carry 32, 18, 12, 6, 4 and 4%, and the other 42 together 24%.", "These are the 8 modes with the largest shares of the heat on this mesh of 441 wavevectors, each with its number of equivalent wavevectors, its frequency, speed and lifetime, and their joint share: branch 1 at q = (1/7, 0, 1/3), ×6, 9 cm⁻¹, 2.5 km/s, 18 ps, 3.3%; branch 2 at q = (1/7, 0, 0), ×6, 10 cm⁻¹, 2.3 km/s, 16 ps, 3.0%; branch 1 at q = (1/7, 1/7, 1/3), ×12, 12 cm⁻¹, 2.3 km/s, 11 ps, 2.8%; branch 3 at q = (1/7, 0, 0), ×6, 17 cm⁻¹, 3.1 km/s, 7.7 ps, 2.6%; branch 1 at q = (1/7, 0, 0), ×6, 8 cm⁻¹, 2.0 km/s, 15 ps, 2.1%; branch 2 at q = (1/7, 1/7, 1/3), ×12, 17 cm⁻¹, 2.5 km/s, 6.1 ps, 1.9%; branch 1 at q = (2/7, 1/7, 0), ×12, 15 cm⁻¹, 1.9 km/s, 12 ps, 1.8%; branch 2 at q = (0, 1/7, 1/3), ×6, 6 cm⁻¹, 0.98 km/s, 62 ps, 1.8%. The modes nearest Γ also stand for the longer waves that the mesh misses, so their shares, and those of the lowest frequencies, depend on the mesh. The four-phonon rates are sampled at random, so the lifetime and share of a mode that is scattered mostly that way can be far off.", "It would be 15% higher without four-phonon scattering, the same with one isotope of each element, and the same by relaxation times, which treat every collision as resisting the flow. Tunnelling between modes gives 31% of it, or 0.25 W/(m K), which is left out of the shares of the heat above. Our own correction for the longest sound waves, which phono3py's mesh samples poorly, gives 6% of the conductivity. In grains of 100 nm, whose walls scatter every phonon, it is 0.74 W/(m K), or 91% as much. That includes 0.25 W/(m K) of tunnelling, which was calculated again with the walls' scattering added to the modes' widths. Of the heat in those grains, tunnelling aside, half is carried below 24 cm⁻¹ and nine tenths below 68, and the lowest three branches carry 58%. With tunnelling, the conductivity within such a grain is 0.72 W/(m K) along a, 0.72 along b and 0.78 along c. Tunnelling isn't calculated again for the mean values without four-phonon scattering and with one isotope of each element, but is held at 0.25 W/(m K).", "By the fitted force constants, the lowest optical mode at Γ is 22 cm⁻¹, with 49% of its kinetic energy on Tl (27% on Tl2 and 22% on Tl1), 25% on Cl (15% on Cl2 and 10% on Cl1) and 25% on Rb; and the lowest mode of the waves that double the cell, at q = (0, 1/2, 1), is 18 cm⁻¹, with 59% of its kinetic energy on Tl (59% on Tl2), 22% on Rb and 19% on Cl (10% on Cl1). Under 40 cm⁻¹ the fit can be off by tens of cm⁻¹, and can hide a weak instability. A mode can be low because its atoms are heavy, so these shares needn't show which atom is held most loosely.", "At 300 K its phonons are strongly damped. Heat then also shifts their frequencies, which is left out, and can change the value by a third or more. This cell is nearly made up of copies of a smaller one, whose branches it folds together, so tunnelling's share isn't settled. In our test, on structures that a learned potential relaxed and with its forces, practically pure MgO, Si and AlN in cells of 16 to 64 atoms got 11 to 25% less conductivity than in their own cells, and up to 22% of it counted as tunnelling, against under 1%.", "A separate calculation of its harmonic spectrum, by frozen waves, found no imaginary mode at its own wavevectors."]}, "run_times": {"this_property": ["Drawing of randomly displaced supercells: 1 s on 4 vCPUs (AMD EPYC).", "r²SCAN+rVV10 single point, 82 runs: from 5 s (48 atoms, 4 k-points) to 63 s (80 atoms, 4 k-points) on 16 vCPUs, summing to 24 min.", "r²SCAN+rVV10 single point, 6 runs (48 atoms, 2 k-points): 9 to 11 s each on 4 vCPUs (AMD EPYC), summing to 61 s.", "r²SCAN DFPT permittivity and Born charges with their ground state (16 atoms, 16 k-points, further k-points of its own for the field's response): 11 s on 16 vCPUs (AMD EPYC).", "phono3py and FourPhonon, phonon Boltzmann transport with three-phonon scattering and randomly sampled four-phonon processes, after a fit of force constants to given forces (16 atoms, 441 three-phonon q-points): 2.9 min on 16 vCPUs (AMD EPYC).", "Together these used 7.3 vCPU-hours."]}}